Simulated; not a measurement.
{"formula": "Ba2CoTeO6", "space_group": "Fm-3m", "property": "magnetic ground state among collinear orders", "method": {"name": "r²SCAN+U (U = 2.3 eV on Co)", "program": "dft", "known_error": "On oxides and halides with a U in our tests, it told rightly whether a magnet has a net moment or is an antiferromagnet in 158 of 184, missed measured ordered moments by 0.3 μB on average, and gave an order to 10 of 11 that really have none. Its competing phases and elements may have used one too. Put on one zero, their energies agreed within 0.13 meV per atom in nine of ten, but about one magnetic run in fifty ended in another state."}, "notes": ["The moments are spins alone, and a site's is that within a sphere whose radius is about 0.4 of its atom's shortest bond.", "The values with spin–orbit coupling rest on a further run, with no atom moved and the spins started along c. All the others leave it out.", "In our tests on oxides, the gap in r²SCAN with a U missed measured ones by 0.5 eV on average, and was about as often too wide as too narrow."], "caution": "Some of these results are doubtful; see the notes after them.", "values": {"magnetic_order": "antiferromagnetic", "kind_of_order_is_decided_in_this_method": true, "net_moment_μB_per_formula_unit": 0.0, "site_moments_μB": {"Co": [2.63, -2.63]}, "with_spin_orbit": {"sizes_of_spin_moments_μB": {"Co": 2.63}}, "without_it_on_the_same_k_points": {"sizes_of_spin_moments_μB": {"Co": 2.63}}, "list_of_orders": [{"order": "the ground state's order (spins opposed in 2/3 of the Co–Co pairs at 5.77 Å)", "energy_meV_per_magnetic_atom": -19.7}, {"order": "spins opposed in half of the Co–Co pairs at 5.77 Å", "energy_meV_per_magnetic_atom": -13.6}, {"order": "parallel spins", "energy_meV_per_magnetic_atom": 0}, {"order": "no moments", "energy_meV_per_magnetic_atom": 2350}]}, "structure": {"cell": {"a": 8.155}, "sites": [["Ba", "8c", 0.25, 0.25, 0.25], ["Co", "4a", 0, 0, 0], ["Te", "4b", 0.5, 0.5, 0.5], ["O", "24e", 0.2622, 0, 0]], "relaxed_in": "r²SCAN+U (U = 2.3 eV on Co)", "starting_structure": "a calculated one from the Alexandria database"}, "ground_state": {"method": "r²SCAN+U", "program": "dft", "energy_above_hull_meV_per_atom": 0}, "notes_on_the_results": {"notes": ["By their coarse meshes of k-points, the list's energies can be several meV off.", "Spins are opposed in 2/3 of the Co–Co pairs at 5.77 Å and in none at 8.16 Å. The spins form alternating (100) layers, 4.1 Å apart.", "This is the lowest state found from four collinear starts. The list's distances and energies, per Co, are from rougher runs with fewer k-points, on the structure relaxed from parallel spins. With the two compared states relaxed and with the full k-points, this state lies 19.7 meV per Co below parallel spins. In the list, the state at +2350 is a metal.", "The electrons with a U may settle in several states, and this is the lowest that a search found in this cell. The orbitals with a U have less symmetry than the starting structure, and the atoms were free to follow. A run that starts from free atoms' orbitals, with high parallel spins, ends instead in a metal. That lies 106 meV per atom above the lowest state that a search of the orbitals finds, with both on a starting guess that a learned potential had relaxed and DFT hadn't."]}}